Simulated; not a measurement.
{"film": "amorphous Ga₂O₃", "defect": "one F in place of an O", "series": "F atoms in place of O in amorphous Ga₂O₃, from site to site", "method": "Plane-wave PAW DFT in our DFT code, at the one k-point (¼, ¼, ¼) and at the film's own fixed lattice. r²SCAN found the structures, with the middle of a smooth cutoff at 330 eV in the searches and then at 540 eV. HSE06, DD-PBE0 and HISS are single points at those structures, at 510 eV. DD-PBE0 has 1/ε∞ = 0.307 of exact exchange, by the film's calculated ε∞, and HISS is a double range-separated hybrid. An even number of electrons was relaxed without spin, and then tested for a lower magnetic state in r²SCAN, but not in the hybrids. \"HSE06, relaxed\" is no single point, but has each structure converged again in HSE06. At each charge DFT relaxed starting structures about the site. Where a first round of those gave a form of the wanted sort, with an even number of electrons, a learned potential proposed more. The lowest form of that sort was taken, which needn't be the lowest in the cell. Where hops were searched, it then settled, step by step, into any lower minimum that it reaches with its charge kept, either over less than 0.2 eV or, if that minimum is no hop away, by a way no higher than its lowest hop. The film wasn't annealed about it. At +1 it's the ion F⁻ at the chosen O's site, or within 2.5 Å of it. At −1, r²SCAN searched for a form that traps two further electrons on metals, of which one lies within 4.2 Å of that site or of the ion. Where there is none, or the level (+1/−1) lies over the conduction edge, it's a shallow donor as far as this search shows, and any such trap is at most metastable. Its starts had the ion at or beside its site, so that form and level are for an ion that has had no time to diffuse away. Parting into a neutral vacancy and a distant ion is often lower, and is estimated apart, where both were calculated. That adds the vacancy's formation energy to that of the added ion that is its cell's lowest in r²SCAN, with no interaction or barrier. Charge 0 wasn't searched, since all three traps of one electron that we tested gave it to the band in a larger cell. A formation energy has the Fermi level at the same method's conduction edge, counts F from ½F₂ and O from ½O₂ at rest, and has Kumagai and Oba's correction for a charge's images. A level (q/q′) is the Fermi level at which those charges' lowest forms tie. Unless they say otherwise, levels are counted from the same method's conduction edge in the perfect cell, with its atoms at rest, so a positive one is in the band. The valence edge is that cell's highest filled level, and a level under it means that the holes would rather be in the band. Two charges' forms may lie at different places, and what is calculated from both then includes the energy of that move. The edges are from a 2×2×2 mesh through Γ. Electrons that spread over more than a quarter of the atoms are the band's, and give no value. Atoms' charges and spins, lengths and harmonic wavenumbers are r²SCAN's, the last with all but the defect's own atoms held. A free energy adds the ideal gases, those atoms' modes and an O₂'s spin states, less the chosen O's three modes for each O of the film that those atoms include or replace, and no other change in the film's vibrations or edges. To see whether the glass itself had relaxed, each of r²SCAN's forms was undone and relaxed, which can miss a gain. A form one hop away wasn't, and may include one. It's the end of a hop that was recorded, and others may end lower. In, Ga and Zn count as bonded to O, F or N within 2.65, 2.35 and 2.5 Å, and to Cl within 0.35 more. Two anions are bonded within 2.1 Å, or 2.3 with Cl. A metal's count of O leaves out an added O₂. Its bond to O is broken or made if it passes that length by 0.15 Å on both sides. Coordinates are in Å from the middle of the defect's anions, or from the O that has most of a lone hole, as are a form's distances to the chosen site and to other forms. The film's change leaves out any atom that is added or taken out, with its bonds.", "film's_making": "The film is modelled by 8 cubic, periodic and stoichiometric cells of 180 atoms, with no surface and no hydrogen of their own. A learned potential cooled each from a melt, at 10 K/ps from 1,900 to 700 K, at no pressure. r²SCAN relaxed the cells to zero pressure, though a cube keeps a shear stress of about 1 GPa, and aged them: it put a vacancy (neutral, and +2) or a proton at each O, or a hydride beside each metal atom, relaxed, undid that and relaxed again, and kept any form that was over 0.04 eV lower with no O–O or metal–metal bond. A wider search can still find lower ones. A sputtered or ALD film isn't made so, and its structure may differ.", "known_errors": "At 30 sites of ten such defects in three compositions, r²SCAN's search was repeated with up to twice the starts and other random shakes. Of their 55 forms, 51 kept their energy within 0.05 eV. The other four differed by 0.3 to 0.5 eV (20 to 35% of r²SCAN's mean gap), two each way, so a search can miss a lower form. The two that fell were among the five traps beside F or Cl, so the level (+1/−1) may well be too high, there by 0.15 eV. In cells four times as large, relaxed again in r²SCAN at the lower cutoff and with no new search, 55 formation energies moved by 0.13 eV, and 39 levels by 0.12 (root mean squares; both about 9% of that gap). Those of charged added O, of two holes and of two trapped electrons moved by up to 0.5. At the same structures, 16 r²SCAN levels differed in VASP by 0.04 eV, and 47 formation energies by 0.08 (root mean squares; 3 and 6% of that gap). From each method's conduction edge, 27 two-electron levels of added O, and of N, F or Cl in an O's place, lay on average 0.60 eV higher in r²SCAN than in the RPA with G₀W₀'s edge, and 0.42 higher in HSE06 (20 and 14% of G₀W₀'s gap). DD-PBE0's and HISS's differed from the RPA's by 2 and 4% of it (root mean squares).", "lab_check": "No energy or level of this defect in an amorphous film was compared with a measurement, so those and their trends with composition are unchecked. In crystals, the enthalpies of making ZnF₂ and GaF₃ from their metals' oxides and F₂, with O₂ given off, were compared with measured ones, at 298 K and with r²SCAN's harmonic modes. HSE06's were 2.5% off (0.05 eV for each F; a root mean square), within our bar of 0.2 eV, r²SCAN's and DD-PBE0's 3%, and HISS's 6%. In crystalline In₂O₃ and ZnO, r²SCAN's search found no form that traps further electrons. That agrees with measured films of In₂O₃ and (Mg,Zn)O, in which F is a shallow donor, though most of their F gives no carrier. HSE06's gap of amorphous InGaZnO₄ is 21% under measured ones, and DD-PBE0's and HISS's are 8 to 9% over.", "cell": {"atoms": "Ga72 O108", "side_Å": 12.96, "film's_density_g/cm³": 5.26}, "site": "cell 8, site 156 (Ga3), an O that was chosen at random, apart from its cell's others", "that_O_in_the_perfect_film": {"its_metals_(and_how_many_O_each_has)": "Ga at 1.90 Å (4 O), Ga at 1.90 Å (4 O), Ga at 1.98 Å (5 O)", "Bader_charge_e": -1.35, "electron's_potential_energy_over_the_mean_at_O_eV": -0.13, "atoms_within_3.5_Å_of_it_xyz": "O 0.00 0.00 0.00; Ga -1.53 1.05 -0.40; Ga 0.91 -0.74 -1.50; Ga 0.64 -0.97 1.60; O 2.04 0.34 1.69; O -0.73 -2.35 1.07; Ga -1.67 -2.09 -0.51; O -2.58 -0.49 -0.75; O -0.29 -2.16 -1.74; O 0.40 0.48 -2.75; O 2.60 -1.00 -0.86; Ga 1.69 2.11 1.15; O -2.00 1.83 1.17; O 0.41 2.93 0.07; O -0.29 -0.44 3.16; Ga -1.53 0.98 2.77; Ga 3.38 0.10 0.42; O 0.00 2.28 2.59; O -1.91 2.45 -1.53"}, "cell's_gap_eV": {"r²SCAN": 2.52, "HSE06": 3.67, "DD-PBE0": 4.97, "HISS": 4.71, "HSE06, relaxed": 3.71}, "calculated_static_permittivity_in_the_correction": 11.1, "charges": [{"charge": "+1", "starting_structures": "22", "it_is": "a fluoride ion", "its_anions": [{"atom": "F", "its_metals_(and_how_many_O_each_has)": "Ga at 1.93 Å (3 O), Ga at 2.20 Å (4 O)", "Bader_charge_e": -0.81}], "from_the_chosen_site_Å": 0.15, "film's_change": {"furthest_move": "O by 0.56 Å", "move_over_0.5_Å": "1 O and 2 Ga", "bonds_made": "2 Ga–O"}, "atoms_within_3.5_Å_xyz": "F 0.00 0.00 0.00; Ga -1.56 1.05 -0.43; Ga 0.75 -1.13 1.73; Ga 1.24 -1.06 -1.90; O -2.44 -0.54 -0.81; O 2.00 0.25 1.70; O -0.58 -2.37 1.06; Ga -1.55 -2.15 -0.53; O 0.52 0.37 -2.73; O -0.16 -2.27 -1.71; O -1.91 1.78 1.17; O 0.48 2.84 0.08; Ga 1.76 2.05 1.17; O 2.62 -1.15 -0.72; O -0.23 -0.52 3.22; Ga -1.45 0.92 2.79; O -1.79 2.43 -1.57; O 0.07 2.22 2.62; Ga 3.42 -0.04 0.51", "its_own_atoms'_wavenumbers_cm⁻¹": [390, 251, 212], "formation_energy_eV": {"r²SCAN": 0.0, "HSE06": 0.33, "DD-PBE0": 0.88, "HISS": 0.84, "HSE06, relaxed": 0.35}, "of_which_the_images'_correction_in_r²SCAN_eV": 0.13, "to_add_for_a_free_energy_eV": {"against": "1 bar of F₂ and 0.2 bar of O₂", "100 °C": -0.07}}, {"charge": "−1", "starting_structures": "46, of which 21 shared their charge with a band, or had no bond to hold it", "it_is": "a fluoride ion, with two electrons trapped near it", "its_anions": [{"atom": "F", "its_metals_(and_how_many_O_each_has)": "Ga at 1.94 Å (4 O), Ga at 2.06 Å (4 O)", "Bader_charge_e": -0.82}], "trapped_electrons": {"of_the_highest_filled_level": "Ga with 3 O has 21% (and gains 0.60 e), Ga with 3 O has 21% (and gains 0.60 e)", "closest_of_those_metals": "Ga–Ga at 2.52 Å, against 3.51 in the perfect film"}, "from_the_chosen_site_Å": 0.32, "film's_change": {"furthest_move": "O by 1.22 Å", "move_over_0.5_Å": "2 O and 2 Ga", "bonds_broken": "1 Ga–O", "bonds_made": "3 Ga–O"}, "atoms_within_3.5_Å_xyz": "F 0.00 0.00 0.00; Ga 0.77 -1.10 1.40; Ga -1.50 1.06 -0.93; O -0.55 0.42 -2.43; O -0.58 -2.39 0.74; O 2.07 0.29 1.53; Ga 1.18 -0.61 -2.30; O -1.85 1.78 0.75; Ga -1.51 -2.07 -0.86; O -2.57 -0.54 -0.87; O 2.45 -1.07 -0.93; Ga 1.73 2.08 0.94; O 0.49 2.85 -0.24; Ga -1.43 0.93 2.38; O -0.08 -2.13 -2.03; O -0.25 -0.52 2.90; O 0.10 2.23 2.31; Ga 3.38 0.00 0.25", "its_own_atoms'_wavenumbers_cm⁻¹": [435, 246, 226], "trapped_electrons'_Kohn–Sham_level_from_the_conduction_edge_eV": {"r²SCAN": -1.24, "HSE06": -1.98, "DD-PBE0": -3.12, "HISS": -2.63, "HSE06, relaxed": -2.03}, "formation_energy_eV": {"r²SCAN": 0.34, "HSE06": 0.26, "DD-PBE0": -0.19, "HISS": 0.17, "HSE06, relaxed": 0.23}, "of_which_the_images'_correction_in_r²SCAN_eV": 0.1, "to_add_for_a_free_energy_eV": {"against": "1 bar of F₂ and 0.2 bar of O₂", "100 °C": -0.07}}], "between_the_charges'_forms_in_r²SCAN_Å": {"+1 and −1": 0.3}, "levels_from_the_conduction_edge_eV": {"(+1/−1)": {"r²SCAN": 0.17, "HSE06": -0.03, "DD-PBE0": -0.54, "HISS": -0.33, "HSE06, relaxed": -0.06}}, "stablest_of_these_charges_at_the_conduction_edge,_before_any_hop": {"r²SCAN": "+1", "HSE06": "−1", "DD-PBE0": "−1", "HISS": "−1", "HSE06, relaxed": "−1"}, "those_methods_agree_on_it": false, "formation_energy_of_this_site's_bare_vacancy,_before_any_settling_elsewhere,_by_charge_eV": {"+2": {"r²SCAN": 5.03, "HSE06": 5.37, "DD-PBE0": 6.52, "HISS": 6.46, "HSE06, relaxed": 5.41}, "0": {"r²SCAN": 4.36, "HSE06": 4.14, "DD-PBE0": 4.19, "HISS": 4.38, "HSE06, relaxed": 4.13}}, "energy_of_filling_it_from_½F₂,_with_electrons_at_the_conduction_edge_eV": {"from charge 0 to +1": {"r²SCAN": -4.36, "HSE06": -3.81, "DD-PBE0": -3.31, "HISS": -3.55, "HSE06, relaxed": -3.78}, "from charge +2 to +1": {"r²SCAN": -5.04, "HSE06": -5.04, "DD-PBE0": -5.63, "HISS": -5.63, "HSE06, relaxed": -5.06}}, "if_it_parts_into_that_vacancy_and_a_distant_ion": {"added_ions_compared_in_this_cell": 2, "formation_energy_of_the_lowest_at_−1_eV": {"r²SCAN": -3.6, "HSE06": -3.62, "DD-PBE0": -4.24, "HISS": -4.25, "HSE06, relaxed": -3.64}, "its_sum_with_the_neutral_vacancy's_eV": {"r²SCAN": 0.75, "HSE06": 0.52, "DD-PBE0": -0.04, "HISS": 0.13, "HSE06, relaxed": 0.49}, "that_sum_over_the_searched_form_at_−1_eV": {"r²SCAN": 0.41, "HSE06": 0.26, "DD-PBE0": 0.14, "HISS": -0.04, "HSE06, relaxed": 0.26}, "level_(+1/−1)_with_that_sum,_from_the_conduction_edge_eV": {"r²SCAN": 0.38, "HSE06": 0.1, "DD-PBE0": -0.46, "HISS": -0.35, "HSE06, relaxed": 0.07}}, "notes": ["In r²SCAN it's a shallow donor here, unless the ion can leave its site behind, and this form at −1 is at most metastable."], "note_on_the_runs": "A run of rough relaxations has up to four, with the time of all and the steps of the longest.", "run_times": ["rough r²SCAN relaxations of a search, in our DFT code, 29 runs (180 atoms): 72 to 1,912 s each on 4 vCPUs (AMD EPYC, Intel Xeon).", "relaxations with a learned potential, and not DFT (180 atoms): 8 s on one shared H100.", "r²SCAN relaxation and single point, in our DFT code, 5 runs (180 atoms): 268 to 545 s each on 8 vCPUs (AMD EPYC, Intel Xeon).", "single points in HSE06, DD-PBE0, HISS, with the search for lower states, in our DFT code, 2 runs (180 atoms): 51 to 56 s each on one H100.", "HSE06 relaxation and single point, in our DFT code, 2 runs (180 atoms): 22 to 26 s each on one H100.", "r²SCAN force constants by finite differences, in our DFT code, 3 runs (180 atoms): 308 to 533 s each on 8 vCPUs (AMD EPYC, Intel Xeon).", "the molecule F₂ in each method, with its modes, in our DFT code (2 atoms): 117 s on 8 vCPUs (AMD EPYC).", "the molecule O₂ in each method, in our DFT code (2 atoms): 46 s on one H200.", "rough r²SCAN relaxations of a search, in our DFT code (180 atoms): 46 s on 8 vCPUs (AMD EPYC).", "single points in HSE06, DD-PBE0, HISS, with the search for lower states, in our DFT code (180 atoms): 50 s on one H200.", "HSE06 relaxation and single point, in our DFT code (180 atoms): 30 s on one H200.", "single points in r²SCAN, HSE06, DD-PBE0, HISS, with the search for lower states, in our DFT code (180 atoms): 123 s on one H200.", "single points in HSE06, with the search for lower states, in our DFT code (180 atoms): 40 s on one H200."]}